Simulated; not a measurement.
{"formula": "VPt9Ga2", "space_group": "P4/mmm", "property": "orbital make-up of the electronic states", "method": {"name": "r²SCAN, with Löwdin's projections of the states", "program": "our DFT code", "known_error": "In our tests on 61 crystals, our DFT code and VASP agreed within 0.05 eV on a centre and 1 point on a share nine times in ten, but another choice of orbitals often changes a share by 10 to 60% of itself, and typically moves a centre by 0.1 eV, or by 0.3 for an early metal's d and 0.7 for a metal's p."}, "notes": ["Our DFT code projects the states on free atoms' orbitals, made orthogonal by Löwdin's method, and our own script averages over energy, so counts and shares are approximate.", "A shell's centre is the mean energy of the middle 80% of its filled states, over all its element's atoms, and its marks are the means around their 10% and 90% points. Its count includes its share of the bonds, so a formally empty shell has one too.", "Energies are from the Fermi level, and states are counted down to −12 eV, or −17 for V 3d, Ga 4s and Ga 4p. A shell may have gaps between its marks, so its centre is a mean and needn't be a level. Weight in a distant band can pull a mark far out, and the centre too.", "Densities of states are of both spins, and are converged to about 5%, except beside narrow peaks and in dips. Those at the Fermi level are averaged over about 0.1 eV, so beside a steep edge they take in its tail.", "The rest of the states lies in shells that aren't named, such as most elements' outer s, or in no orbital, as between the atoms. Most metals' empty p shells aren't projected on, so their neighbours' counts and shares take in part of that weight.", "These states are calculated without spin–orbit coupling, which would split Pt 5d.", "The remaining notes are on the crystal's structure and ground state.", "r²SCAN can give a metal moments that are too large, or that the real one lacks, and can choose the wrong order."], "caution": "The crystal's structure or ground state is in some doubt; see the notes after the results.", "values": {"filled_shells": {"V 3d": {"electrons_per_atom": 3.7, "centre_eV": -2.42, "lower_mark_eV": -5.8, "upper_mark_eV": -0.3}, "Pt 5d": {"electrons_per_atom": 8.9, "centre_eV": -3.65, "lower_mark_eV": -6.2, "upper_mark_eV": -1.2}, "Ga 4s": {"electrons_per_atom": 1.3, "centre_eV": -6.99, "lower_mark_eV": -9.9, "upper_mark_eV": -1.0}, "Ga 4p": {"electrons_per_atom": 2.1, "centre_eV": -5.04, "lower_mark_eV": -8.0, "upper_mark_eV": -1.7}}, "states_at_the_fermi_level_per_eV_per_atom": 0.66, "mean_states_per_eV_per_atom_in_ranges_from_the_fermi_level": {"−1.5 to 0 eV": 0.78, "−0.3 to 0 eV": 0.75, "0 to 0.3 eV": 0.5, "0 to 1.5 eV": 0.53}, "shares_at_the_fermi_level_percent": {"Pt 5d": 80, "V 3d": 11, "Ga 4p": 3, "Ga 4s": 1, "the rest": 5}, "states_at_the_fermi_level_per_eV_per_atom_of_its_element": {"V 3d": 0.86, "Pt 5d": 0.71, "Ga 4s": 0.044, "Ga 4p": 0.12}}, "structure": {"cell": {"a": 3.903, "c": 11.713}, "sites": [["V", "1a", 0, 0, 0], ["Pt", "1c", 0.5, 0.5, 0], ["Pt", "2e", 0, 0.5, 0.5], ["Pt", "2h", 0.5, 0.5, 0.3317], ["Pt", "4i", 0, 0.5, 0.1629], ["Ga", "2g", 0, 0, 0.3362]], "relaxed_in": "r²SCAN", "starting_structure": "a calculated one, made by putting other elements into a structure from the Materials Project or the Crystallography Open Database and relaxing it with the learned potential PET-OMat"}, "ground_state": {"method": "r²SCAN", "program": "our DFT code", "energy_above_hull_meV_per_atom": 0, "magnetic_order": "ferromagnetic", "kind_of_order_is_decided_in_this_method": false}, "notes_on_the_results": {"notes": ["Within 1.5 eV of the Fermi level the density of states, per eV and atom and averaged over about 0.1 eV, is highest (1.10) at −1.20 eV. Within 1.5 eV of the Fermi level it is lowest (0.29) at +0.60 eV.", "The remaining notes are on the crystal's structure and ground state.", "The magnetic order is undecided, since the lowest states are too close to rank with confidence."]}, "run_times": {"this_property": ["Our DFT code, r²SCAN single point with density of states, 2 runs (12 atoms, 1,734-point k-mesh for the density of states, spin-polarised): 38 s (243 k-points) and 97 s (980 k-points) on 16 vCPUs (AMD EPYC)."]}}